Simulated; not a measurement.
{"fragment": "HCO", "formula": "CHO", "face": "RuAl(110)", "about": "Part of a network of reactions for the thermal atomic layer deposition of RuAl on itself. The slab was cut from the crystal at rev-vdW-DF2's lattice (a = 2.993 Å), and is 6.3 Å thick, with its lowest 50% of atoms held and Al and Ru outermost. In rev-vdW-DF2 its surface energy is 42% above that of the lowest face that was tried, (100), at chemical potentials midway between those of the film's equilibria with its two neighbouring solids. In rev-vdW-DF2's tests of this slab with Cl, CO and an adatom, a finer k-mesh than the energies' moved an energy of adsorption by up to 0.007 eV (0.4%), a wider cell (where the site was the same) by 0.01 eV (0.6%), and more held layers by 0.05 eV (2.7%), where the percentages are of those energies' mean size. The clean slab has no moment in rev-vdW-DF2, but r²SCAN+rVV10 has a magnetic state that is 1 meV an atom lower, which isn't used.", "method": "Plane-wave PAW DFT. rev-vdW-DF2 made the structures and vibrations, from starts that learned potentials proposed, and r²SCAN+rVV10, optB88-vdW and RPBE are single points on those structures. optB88-vdW is close kin to rev-vdW-DF2, so their agreement shows little, and RPBE has no dispersion, so it binds large fragments too weakly. A star marks what is adsorbed. Each fragment is alone in its cell on a clean face, where a film that grows is crowded and rough. Energies are electronic, with no zero-point energy unless they say so. The slab is Al32Ru32, with its lowest 32 atoms held, in a cell of 1.01 nm² by 22.5 Å, with a dipole correction. Its k-mesh is 2×2 shifted for structures and 3×3 for energies, which are extrapolated from a Gaussian smearing of 0.2 eV. Each energy had a search for lower electronic states. rev-vdW-DF2's also tested for a magnet, and the other methods have spin only where it found one. Free molecules and solids were relaxed in rev-vdW-DF2 too, in cells and meshes of their own, and each method has one cutoff for them and the slab. Atoms count as bonded within 1.22 times the sum of their covalent radii plus 0.1 Å, and hollows of different stacking aren't told apart. Wavenumbers are with the slab held still, so by the reduced mass the stretch of a bond to one of its atoms is too low, by up to about half where that atom is much the lighter.", "search": "The learned potential PET-MAD relaxed 40 starts, which were made by docking it at random sites. It then tried 16 changes to the lowest. Another learned potential relaxed 96 more starts. DFT relaxed 2 of the proposed structures.", "known_errors": ["Against 9 binding energies of H, O and small molecules on Ru, Rh and Ir, derived from measurements, the mean absolute error was 0.33 eV (29% of the mean size) in rev-vdW-DF2, 0.49 (43%) in r²SCAN+rVV10, 0.33 (29%) in optB88-vdW and 0.29 (25%) in RPBE. In rev-vdW-DF2, all of them were too strong. RPBE's error is mostly that of NH₃ and two alkanes, which it binds too weakly or not at all. In rev-vdW-DF2, 7 differences between them of over 0.2 eV (0.61 on average) were 25% off, and 100% had the right sign. So rev-vdW-DF2 missed our pass mark (0.2 eV and 25%, with differences under 50% off and 85% right in sign). Trends between faces are barely tested. No measured case had a halogen, a precursor or a large ligand, or was on Mo or a compound.", "A random 75 early fragments were searched again, about three times as hard and from another seed. In rev-vdW-DF2 that found a state over 0.1 eV lower (3% of a mean formation energy) in 6 of them, by at most 0.8 eV. The larger ones among them had had about 50 to 65 starts on PET-MAD, where later ones have 112."], "first_starts_that_became_something_else_on_PET-MAD": {"CO* + H*": 8}, "formation_energy_eV": {"reaction": "CH4(g) + H2O(g) → HCO* + 2.5 H2(g)", "rev-vdW-DF2": 0.71, "r²SCAN+rVV10": 0.76, "optB88-vdW": 0.69, "RPBE": 1.46, "range": "0.77 eV, 85% of their mean size (0.07 eV without RPBE)", "signs": "agree"}, "in_rev-vdW-DF2": {"bonded": "C to 1 Al and 2 Ru; O to 1 Al and 1 Ru", "bonds_to_the_slab_Å": {"C1–Ru(s)": [2.0, 2.08], "C1–Al(s)": [2.55], "O3–Al(s)": [1.89], "O3–Ru(s)": [2.28]}, "own_bonds_Å": {"C1–H2": 1.1, "C1–O3": 1.37}, "bader_charge_e": -0.95, "bader_charges_e": {"C1": 0.18, "H2": 0.07, "O3": -1.2}, "work_function_eV": {"clean": 4.91, "with_it": 4.91}, "d_band_centre_of_the_bonded_atoms_when_clean_eV": -0.83, "largest_move_of_a_slab_atom_Å": 0.17, "wavenumbers_cm-1": "196 226 372 400 537 715 1014 1183 2921", "poses_and_their_eV_above_it_on_the_structures_mesh": [["C to 1 Al and 2 Ru; O to 1 Al and 1 Ru", 0.0], ["C to 1 Ru; O to 1 Ru", 0.28]], "structure_Å": "C1 0.00 0.00 1.46; H2 -0.47 0.37 2.38; O3 0.60 -1.22 1.62; Al(s) 1.69 -1.32 0.07; Ru(s) 0.67 1.24 0.03; Ru(s) -1.06 -1.13 0.06"}, "run_times": ["a search for a fragment's poses with the learned potential PET-MAD (67 atoms): 141 s on 16 vCPUs (Intel Xeon).", "relaxations with a learned potential, and not DFT (67 atoms): 11 s on one shared H100.", "rev-vdW-DF2 relaxation of a slab, 3 runs (64 to 67 atoms): 22 to 99 s each on 16 vCPUs (AMD EPYC, Intel Xeon).", "rev-vdW-DF2 single point on a slab, with a search for lower electronic states, 3 runs (64 to 67 atoms): 40 to 652 s each on 16 vCPUs (Intel Xeon).", "r²SCAN+rVV10 single point on a slab, with a search for lower electronic states, 2 runs (64 to 67 atoms): 60 to 89 s each on 16 vCPUs (AMD EPYC).", "optB88-vdW single point on a slab, with a search for lower electronic states, 2 runs (64 to 67 atoms): 31 to 61 s each on 16 vCPUs (AMD EPYC, Intel Xeon).", "RPBE single point on a slab, with a search for lower electronic states, 2 runs (64 to 67 atoms): 22 to 45 s each on 16 vCPUs (Intel Xeon).", "rev-vdW-DF2 force constants of an adsorbate by finite differences in the DFT code (67 atoms): 208 s on 16 vCPUs (AMD EPYC)."]}